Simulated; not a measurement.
{"formula": "Pb3SbCl3", "space_group": "P2_1/m", "property": "orbital make-up of the electronic states", "method": {"name": "r²SCAN+rVV10, with Löwdin's projections of the states", "program": "our DFT code", "known_error": "In our tests on 61 crystals, our DFT code and VASP agreed within 0.05 eV on a centre and 1 point on a share nine times in ten, but another choice of orbitals often changes a share by 10 to 60% of itself, and typically moves a centre by 0.1 eV, or by 0.3 for an early metal's d and 0.7 for a metal's p."}, "notes": ["Our DFT code projects the states on free atoms' orbitals, made orthogonal by Löwdin's method, and our own script averages over energy, so counts and shares are approximate.", "A shell's centre is the mean energy of the middle 80% of its filled states, over all its element's atoms, and its marks are the means around their 10% and 90% points. Its count includes its share of the bonds, so a formally empty shell has one too.", "Energies are from the valence-band top, and states are counted down to −17 eV. A shell may have gaps between its marks, so its centre is a mean and needn't be a level. Weight in a distant band can pull a mark far out, and the centre too.", "The shares of the highest filled and the lowest empty state are means over any states that are degenerate with them. Those within 0.3 eV can differ, since a flatter band nearby can outweigh that state.", "The rest of the states lies in shells that aren't named, such as most elements' outer s, or in no orbital, as between the atoms.", "These states are calculated without spin–orbit coupling, which would split Pb 6p and Sb 5p, and could mix or swap the make-up of the band edges.", "The remaining notes are on the crystal's structure and ground state.", "The ground state's two gaps alone don't show whether spin–orbit coupling has inverted the bands.", "Without spin–orbit coupling, the gap in r²SCAN+rVV10 of a compound of Pb, Bi or Po can be far wider than the real one, as it is in PbTe and Bi₂Te₃.", "With spin–orbit coupling a gap in r²SCAN+rVV10 is usually too narrow, unless the bands are inverted, so it needn't be nearer the real one than the gap without."], "structure": {"cell": {"a": 8.495, "b": 4.54, "c": 11.975, "beta": 101.47}, "sites": [["Pb", "2e", 0.0875, 0.25, 0.3788], ["Pb", "2e", 0.2184, 0.25, 0.9117], ["Pb", "2e", 0.5883, 0.25, 0.3564], ["Sb", "2e", 0.1648, 0.25, 0.6462], ["Cl", "2e", 0.0055, 0.25, 0.1155], ["Cl", "2e", 0.5584, 0.25, 0.1116], ["Cl", "2e", 0.655, 0.25, 0.607]], "relaxed_in": "r²SCAN+rVV10", "starting_structure": "a calculated one from the Alexandria database"}, "values": {"filled_shells": {"Pb 6s": {"electrons_per_atom": 1.9, "centre_eV": -7.89, "lower_mark_eV": -9.9, "upper_mark_eV": -2.6}, "Pb 6p": {"electrons_per_atom": 1.5, "centre_eV": null, "lower_mark_eV": null, "upper_mark_eV": -1.0}, "Sb 5s": {"electrons_per_atom": 1.6, "centre_eV": -8.78, "lower_mark_eV": -10.8, "upper_mark_eV": -6.0}, "Sb 5p": {"electrons_per_atom": 3.7, "centre_eV": -2.01, "lower_mark_eV": null, "upper_mark_eV": -0.8}, "Cl 3p": {"electrons_per_atom": 5.5, "centre_eV": -3.85, "lower_mark_eV": -5.2, "upper_mark_eV": -2.6}}, "shares_within_0.3_eV_of_the_valence_band_top_percent": {"Sb 5p": 51, "Pb 6p": 28, "Pb 6s": 13, "Cl 3p": 5, "the rest": 2}, "shares_within_0.3_eV_of_the_conduction_band_bottom_percent": {"Pb 6p": 78, "Sb 5s": 6, "Sb 5p": 4, "Cl 3p": 3, "Pb 6s": 2, "the rest": 8}, "shares_of_the_highest_filled_state_percent": {"Sb 5p": 53, "Pb 6p": 23, "Pb 6s": 16, "Cl 3p": 6, "the rest": 2}, "shares_of_the_lowest_empty_state_percent": {"Pb 6p": 80, "Sb 5s": 8, "Sb 5p": 1, "Cl 3p": 1, "Pb 6s": 1, "the rest": 8}}, "ground_state": {"method": "r²SCAN+rVV10", "program": "our DFT code", "energy_above_hull_meV_per_atom": 58, "magnetic_order": "none"}, "notes_on_the_results": {"notes": ["Part of Pb 6p lies far down, among the s bands, which pull its lower mark down to −11.9 eV, and can pull its centre too, which comes out at −3.87 eV, so neither is given as a value.", "Part of Sb 5p lies far down, among the s bands, which pull its lower mark down to −7.1 eV, so that isn't given as a value."]}, "run_times": {"this_property": ["Our DFT code, r²SCAN+rVV10 single point with density of states (14 atoms, 54 k-points, 420-point k-mesh for the density of states): 58 s on 16 vCPUs (Intel Xeon)."]}}